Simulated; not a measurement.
{"formula": "Cs3AuBrF", "space_group": "P2_1/m", "property": "Bader charges", "method": {"name": "r²SCAN+rVV10, with Bader's analysis of the density", "program": "our DFT code", "known_error": "In our tests on over 100 crystals, our DFT code's and VASP's mean charges of an element differed by 0.01 e in the median, and by about 0.3 e at most, in perchlorates, where our DFT code's match a calculation with all the electrons."}, "notes": ["A Bader charge is not an oxidation state: in a salt it's usually smaller, and in an alloy it also counts how the atoms share the space.", "Our own script averages the atoms' charges, and gives any maximum of the density on a bond between two like atoms of a non-metal or metalloid to those atoms.", "The values leave out spin–orbit coupling.", "The remaining notes are on the crystal's structure and ground state.", "In our tests on compounds of Rh, Ir, Pd, Pt or Au with oxygen or a halogen, the gap in r²SCAN+rVV10 was typically 30 to 50% narrower than HSE06's, which may itself be too wide."], "structure": {"cell": {"a": 10.356, "b": 4.927, "c": 10.586, "beta": 97.69}, "sites": [["Cs", "2e", 0.0961, 0.25, 0.3296], ["Cs", "2e", 0.3329, 0.25, 0.9991], ["Cs", "2e", 0.6009, 0.25, 0.3525], ["Au", "2e", 0.6632, 0.25, 0.7115], ["Br", "2e", 0.1471, 0.25, 0.6648], ["F", "2e", 0.5977, 0.25, 0.0981]], "relaxed_in": "r²SCAN+rVV10", "starting_structure": "a calculated one from the Alexandria database"}, "values": {"mean_charges_e": {"Cs": 0.83, "Au": -0.79, "Br": -0.83, "F": -0.87}, "mean_basin_volumes_Å3": {"Cs": 39.7, "Au": 51.2, "Br": 47.3, "F": 19.0}}, "ground_state": {"method": "r²SCAN+rVV10", "program": "our DFT code", "energy_above_hull_meV_per_atom": 121, "magnetic_order": "none"}, "notes_on_the_results": {"notes": ["The basins leave out 12% of the cell, where the density is under 0.001 electrons per bohr³."]}, "run_times": {"this_property": ["Our DFT code, r²SCAN+rVV10 single point with Bader charges (12 atoms, 72 k-points): 24 s on 16 vCPUs (Intel Xeon)."]}}